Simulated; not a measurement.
{"formula": "Pb6S5", "space_group": "C2/m", "property": "relaxed structure and formation energy", "method": {"name": "r²SCAN+rVV10", "program": "dft", "known_error": "On compounds with a large volume per atom in our tests, it missed measured formation enthalpies by 0.06 eV per atom and volumes by 1.7% on average. Its competing phases and elements may have used any of our builds. Put on one zero, their energies agreed within 0.13 meV per atom in nine of ten, but about one magnetic run in fifty ended in another state."}, "notes": ["A learned potential took the relaxation's first steps, and DFT finished it. No distortion of lower symmetry was looked for, except any that an order of spins or orbitals brings, so the crystal may be unstable against one.", "The hull is built from a list of measured and predicted phases of these elements, in the same method. Most of those were relaxed by a learned potential and then loosely by DFT, which in a few left the potential's cell as it was.", "Without spin–orbit coupling, which lowers free atoms of Tl, Pb, Bi and Po, the cohesive energy is too high.", "The states at the Fermi level are averaged over about 0.1 eV.", "A label such as Pb1 counts that element's sites, in the structure's order.", "The formation energy is relative to fcc Pb and orthorhombic S₈.", "Our list of phases has no other structure of this formula, so none was compared."], "structure": {"cell": {"a": 7.131, "b": 12.358, "c": 7.203, "beta": 109.28}, "sites": [["Pb", "4i", 0.2595, 0, 0.748], ["Pb", "8j", 0.2384, 0.3404, 0.7402], ["S", "2a", 0, 0, 0], ["S", "4g", 0, 0.3262, 0], ["S", "4h", 0, 0.1658, 0.5]], "relaxed_in": "r²SCAN+rVV10", "before_relaxation": {"source": "a calculated one from the Alexandria database", "space_group": "C2/m", "cell": {"a": 7.218, "b": 12.523, "c": 7.269, "beta": 109.36}, "sites": [["Pb", "4i", 0.2579, 0, 0.7485], ["Pb", "8j", 0.2404, 0.3392, 0.7415], ["S", "2a", 0, 0, 0], ["S", "4g", 0, 0.3287, 0], ["S", "4h", 0, 0.1667, 0.5]]}}, "values": {"formation_energy_eV_per_atom": -0.51, "energy_above_hull_meV_per_atom": 100, "cohesive_energy_eV_per_atom": 3.6, "band_gap_eV": 0.0, "states_at_fermi_level_per_eV_per_atom": 0.05, "unenhanced_sommerfeld_coefficient_mJ_per_K2_per_mol_of_atoms": 0.12, "density_g_per_cm3": 7.78, "volume_Å3_per_atom": 27.24, "magnetic_order": "none", "formation_energy_with_spin_orbit_eV_per_atom": -0.41, "band_gap_with_spin_orbit_eV": 0.0, "states_at_fermi_level_with_spin_orbit_per_eV_per_atom": 0.1, "dimensions_of_bonding": 3, "is_polar": false, "nearest_neighbours_Å": {"Pb–S": 2.92}, "neighbours": {"Pb1": "5 S (2 at 2.94, 2 at 2.97 and 1 at 2.99 Å) [PbS₅ square pyramid]", "Pb2": "5 S (1 at 2.92, 3 at 2.93 and 1 at 2.99 Å) [PbS₅ square pyramid]", "S1": "6 Pb (4 at 2.93 and 2 at 2.99 Å)", "S2": "6 Pb (2 at 2.92, 2 at 2.97 and 2 at 2.99 Å)", "S3": "6 Pb (4 at 2.93 and 2 at 2.94 Å)"}, "shortest_distances_of_other_pairs_Å": {"Pb–Pb": 3.94}, "lowest_mixture_of_other_formulas": [{"formula": "PbS", "space_group": "Fm-3m", "share_of_atoms": 0.909, "formation_energy_eV_per_atom": -0.671, "structure_is_from": "the Materials Project"}, {"formula": "Pb", "share_of_atoms": 0.091}], "energy_above_that_mixture_meV_per_atom": 100}, "notes_on_the_results": {"notes": ["The values with spin–orbit coupling rest on a further run, with no atom moved. All the others leave it out. In our tests on four compounds of Pb, formation energies lay 0.12 eV per atom below measured enthalpies on average without the coupling, and 0.03 below with it. The coupling's change in the states at the Fermi level is only rough, above all near a band's edge, since its tetrahedra aren't corrected for the bands' curvature.", "Through its 5 S, each Pb shares edges with 8 Pb, and corners with 9 Pb (Pb–S–Pb 85 to 180°).", "No moments survive from a start with parallel spins.", "It has no gap, as the valence and conduction bands overlap, by at least 0.41 eV.", "With spin–orbit coupling it has no gap, as the valence and conduction bands overlap by at least 0.39 eV. Without it there is none, as they overlap by at least 0.41 eV. The two overlaps come from different k-points, so a change in them needn't all be the coupling's."]}, "run_times": {"relaxation_and_ground_state": ["The learned potential PET-MAD, first guess at the structure, which DFT may not use (11 atoms): 11 s on 4 vCPUs (AMD EPYC).", "r²SCAN+rVV10 single point (11 atoms, 36 k-points, spin-polarised): 13 s on 4 vCPUs (AMD EPYC).", "r²SCAN+rVV10 single point, 3 runs (11 atoms): from 6 s (5×5×5 k-mesh, light settings) to 10 s (288 k-points) on 16 vCPUs (AMD EPYC), summing to 25 s.", "r²SCAN+rVV10 relaxation, 2 runs (11 atoms): 11 s (135 k-points, 5 steps) and 12 s (4×4×4 k-mesh, 7 steps) on 16 vCPUs.", "r²SCAN+rVV10 single point with band energies, 3 runs (11 atoms, 180 k-points): from 8 s (bands at 27 k-points) to 14 s (bands at 241 k-points) on 16 vCPUs (AMD EPYC), summing to 31 s.", "r²SCAN+rVV10 single point with density of states (11 atoms, 4×4×4 k-mesh, 8×8×8 k-mesh for the density of states): 8 s on 16 vCPUs (AMD EPYC).", "r²SCAN+rVV10+SOC single point with density of states (11 atoms, 4×4×4 k-mesh, 8×8×8 k-mesh for the density of states): 32 s on 16 vCPUs (AMD EPYC).", "r²SCAN+rVV10+SOC single point with band energies (11 atoms, 4×4×4 k-mesh, bands at 13 k-points): 14 s on 16 vCPUs (AMD EPYC).", "Together these used 37 vCPU-minutes."]}}